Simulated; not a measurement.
{"formula": "Tl2AgUSe4", "space_group": "P2/m", "property": "refractive index and optical absorption", "method": {"name": "r²SCAN+rVV10 by independent particles, moved to HSE06's gap, without excitons, local fields, phonons or spin–orbit coupling", "program": "dft", "known_error": "We have no test on magnets, and in our tests on 54 other crystals with direct gaps over 1.2 eV, it missed the refractive index measured below the gap by 3% on average."}, "notes": ["Spin–orbit coupling, which is left out, splits a partly filled f shell, and may change the gap and this spectrum markedly.", "The onsets share the error of HSE06's gap. We have no test on such magnets, and in our tests on four magnetic dioxides of actinides HSE06 missed the measured gap by 0.3 eV on average.", "The remaining notes are on the crystal's structure and ground state.", "A partly filled 5f shell has several states in r²SCAN, and a calculation can end in one that is up to 0.1 eV per atom above the lowest, with another gap and another ranking of the magnetic orders.", "The ground state's moments on uranium are the spins alone, without the orbital moments that spin–orbit coupling brings. The real moments on uranium, and their order, may be quite different, or they may vanish.", "r²SCAN puts the filled 5f levels of uranium too high and the empty ones too low, so the real gap may be much wider than r²SCAN's.", "The ground state's two gaps alone don't show whether spin–orbit coupling has inverted the bands.", "r²SCAN+rVV10 can choose the wrong magnetic order, or give one to a crystal that really has none."], "structure": {"cell": {"a": 6.678, "b": 4.201, "c": 8.058, "beta": 107.36}, "sites": [["Tl", "1a", 0, 0, 0], ["Tl", "1e", 0.5, 0.5, 0], ["Ag", "1f", 0, 0.5, 0.5], ["U", "1g", 0.5, 0, 0.5], ["Se", "2m", 0.2524, 0, 0.7094], ["Se", "2n", 0.2702, 0.5, 0.2939]], "relaxed_in": "r²SCAN+rVV10", "starting_structure": "a calculated one from the Alexandria database"}, "values": {"refractive_index_at_long_wavelengths": 3.36, "electronic_permittivity": 11.3, "refractive_index_at_589_nm": 3.73, "refractive_index_at_589_nm_by_polarisation": {"at 30° from a": 3.4, "along b": 3.55, "at 13° from c": 4.19}, "birefringence_at_long_wavelengths": 0.496, "birefringence_at_589_nm": 0.792, "abbe_number": null, "onset_of_direct_absorption_at_1_per_μm_eV": 0.98, "onset_above_band_gap_eV": 0.14, "onset_of_direct_absorption_at_10_per_μm_eV": 1.47, "direct_absorption_at_589_nm_per_μm": 23, "efficiency_of_an_ideal_solar_cell_0.5_μm_thick_by_direct_absorption_percent": 25.1}, "ground_state": {"method": "r²SCAN+rVV10", "program": "dft", "energy_above_hull_meV_per_atom": 45, "magnetic_order": "antiferromagnetic"}, "notes_on_the_results": {"notes": ["Every transition is moved up by 0.71 eV, which makes the least direct gap 0.97 eV, as in HSE06. The band gap in HSE06 is 0.84 eV, and without phonons nothing is absorbed between the two.", "The transition across r²SCAN+rVV10's least direct gap is weak: its Kane energy 2|p|²/m is 0.13 eV, as a mean over polarisations. The first transition at that point whose mean Kane energy is 1 eV or more lies 2.24 eV higher.", "The polarisations' onsets lie close together: their spread, from where one reaches 1 per μm to where all do, is 0.07 eV.", "Up to 8 eV, the mean ε₂, smoothed by 0.1 eV, has peaks of 4.0 at 1.5 eV, 8.4 at 2.8 eV, 12 at 4.4 eV and 13 at 5.4 eV.", "Light of 589 nm lies above the direct gap, so the index there is the real part of a complex one, which we haven't tested and which can change fast with the wavelength. The mean index doesn't rise from 656 nm to 486, where it is 3.76 and 3.53, so it has no Abbe number.", "Sunlight (AM1.5G) offers 52.5 mA/cm² above the band gap of 0.84 eV, of which a film 500 nm thick on a mirror, with no reflection at its front, absorbs 49.2 by direct transitions. With only the radiative loss of a perfect absorber with that gap, a film's efficiency would be 25.1%. That is as uncertain as the absorption near the edge.", "The shift exceeds the gap that it corrects, so the strength of the absorption near the edge is uncertain. Where that absorption is strong, the index is uncertain too, even at long wavelengths. In a magnet one shift for all transitions is crude, and those within an ion's own shell, which colour many such crystals, are missing. With Tl and uranium, spin–orbit coupling could lower the edge by anything from almost nothing to about 1.2 eV, and no value from this spectrum is corrected for that. If p, d or f levels of Tl and uranium form a band edge, spin–orbit coupling mixes them, which can brighten a weak or forbidden transition, though not one that parity forbids. r²SCAN+rVV10 misplaces the f levels of uranium, so the transitions from or to them are unreliable."]}, "run_times": {"this_property": ["HSE06 single point with band energies (16 atoms, 3×3×3 k-mesh, bands at 11 k-points, spin-polarised): 23 min on 16 vCPUs (Intel Xeon).", "HSE06 single point with band energies, 3 runs (16 atoms, 3×3×3 k-mesh, spin-polarised): from 13 min (bands at 14 k-points) to 26 min (bands at 11 k-points) on 32 vCPUs, summing to 54 min.", "PBEsol+U single point, 2 runs (16 atoms, 9 k-points, spin-polarised): 40 to 89 s each on 4 vCPUs (Intel Xeon).", "PBEsol+U search for the lowest filling of the orbitals (16 atoms, 9 k-points, spin-polarised, light settings): 4.5 min on 4 vCPUs (AMD EPYC).", "r²SCAN+rVV10 single point with independent-particle optics, 2 runs (16 atoms, 192 k-points, spin-polarised): 2.7 min (1 k-point for the optics, 45 empty bands) and 23 min (102 empty bands, k·p interpolation between the k-points) on 16 vCPUs.", "Together these used 42 vCPU-hours."]}}